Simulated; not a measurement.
{"formula": "CsSmS2", "space_group": "R-3m", "property": "surface energy and band edges", "of": {"face": "(1 0 -1 1)", "termination": "half a plane of Cs, with S at 0.81 Å beneath it as cut"}, "method": {"name": "r²SCAN+rVV10 on a slab, with HSE06 for the band edges that are marked so", "program": "our DFT code", "known_error": "In our tests on ten faces, ionisation energies were on average 0.4 eV off in HSE06 and 0.8 in r²SCAN, and up to 1.1 and 1.7 too low (MgO), and seven faces' affinities 0.3 and 0.4 eV off on average, and up to 0.9 and 1.2; the surface energy is untested."}, "notes": ["The band edges are the crystal's own, and leave out the face's states in the gap.", "The cut leaves half of one plane on each side, and a face that ends in a whole plane can have very different values.", "The cut breaks 8.9 Cs–S (3.48 Å) and 5.9 Sm–S (2.82 Å) bonds per nm², for the two new faces together.", "The band edges leave out the 4f levels of Sm, which may really lie in the gap and set the ionisation energy or the affinity.", "The slab is bare and stoichiometric. A learned potential (PET-OMat) chose its cut and starting positions, from which r²SCAN+rVV10 relaxed it, with its middle held. A reconstruction may have been missed.", "The remaining notes are on the crystal's structure and ground state.", "Sm is calculated as trivalent, with its 4f electrons held in the core, so their moment and levels are left out. Its PAW file is pslibrary's, regenerated with an added f projector that was set by agreement with VASP.", "The gap in r²SCAN+rVV10 is usually too narrow, but the 4f levels that are left out, above all Pr's and Tb's, can really lie inside a wide gap, and make the real one narrower still."], "values": {"surface_energy_J_per_m2": 0.62, "ionisation_energy_eV": 4.34, "electron_affinity_eV": 1.95, "ionisation_energy_hse06_eV": 4.67, "electron_affinity_hse06_eV": 1.68, "gap_at_face_eV": 2.25, "filled_surface_states_above_valence_top_eV": 0.15, "tensile_surface_stress_averaged_over_directions_N_per_m": 0.3, "outer_atoms_move_out_from_slab_middle_A": {"Cs": 0.34}}, "structure": {"cell": {"a": 4.146, "c": 24.126}, "sites": [["Cs", "3a", 0, 0, 0], ["Sm", "3b", 0, 0, 0.5], ["S", "6c", 0, 0, 0.2288]], "relaxed_in": "r²SCAN+rVV10", "starting_structure": "a calculated one from the Materials Project", "slab": {"atoms": 48, "thickness_A": 21.3, "surface_cell": {"a": 8.29, "b": 8.39, "gamma": 104.3}}}, "ground_state": {"method": "r²SCAN+rVV10", "program": "our DFT code", "energy_above_hull_meV_per_atom": 0, "magnetic_order_without_4f_moments": "none"}, "run_times": {"this_property": ["The learned potential PET-OMat, first guess at the structure, which DFT may not use (4 atoms): 7 s on 4 vCPUs (AMD EPYC).", "The learned potential PET-OMat, screening and relaxations of candidate slabs, 3 runs (at most 128 atoms): from 19 s (1 face) to 92 s (13 faces) on 16 vCPUs, summing to 2.7 min.", "Our DFT code, r²SCAN+rVV10 relaxation in a fixed cell, 6 runs (cell with vacuum): from 44 s (28 atoms, 8 k-points, 4 steps) to 3.1 min (20 atoms, 8 k-points, 6 steps) on 16 vCPUs, summing to 12 min.", "Our DFT code, r²SCAN+rVV10 single point, 6 runs (cell with vacuum): from 33 s (28 atoms, 15 k-points) to 79 s (48 atoms, 9 k-points) on 16 vCPUs, summing to 5.1 min.", "Our DFT code, r²SCAN+rVV10 single point, 6 runs: from 11 s (8 atoms, 45 k-points) to 73 s (20 atoms, 6 k-points, cell with vacuum) on 4 vCPUs, summing to 3.2 min.", "Our DFT code, r²SCAN+rVV10 single point with band energies, 3 runs (cell with vacuum): from 53 s (24 atoms, 15 k-points, bands at 26 k-points) to 1.9 min (48 atoms, 9 k-points, bands at 20 k-points) on 16 vCPUs, summing to 3.8 min.", "Our DFT code, r²SCAN+rVV10 single point with band energies, 2 runs (4 atoms, bands at 1 k-point): 4 s (100 k-points) and 9 s (50 k-points) on 4 vCPUs.", "Our DFT code, HSE06 single point, 4 runs: from 17 s (4 atoms, 100 k-points) to 10 min (32 atoms, 4 k-points, cell with vacuum) on 16 vCPUs (AMD EPYC), summing to 14 min.", "Together these used 10 vCPU-hours.", "These runs were for 3 cuts of its faces together."]}}